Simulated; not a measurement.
{"stack_from_the_bottom_up": "W(110) | about 12 B atoms per nm² | W(110)", "subject": "The electrical resistance and the adhesion of a join that holds foreign atoms, such as an etch, a precursor or the air leaves, as at the floor of a via in a chip's wiring.", "series": ["Conductors on both sides of about 12 B atoms per nm² (what changes is the conductor)", "B between two crystals of W(110) (what changes is its amount)", "About 12 foreign atoms per nm² between two crystals of W(110) (what changes is their element)"], "method": {"structure": "Plane-wave PAW r²SCAN in our DFT code, at 0 K, with a smooth cutoff centred on 450 eV and no spin–orbit coupling. The slab has 85 atoms and 57 Å², with vacuum beyond it and a dipole correction. Its crystals share one plane lattice, at which each bulk was relaxed along the normal. Each lead's outer planes keep that bulk's spacing, and the upper ones move as one block. The rest was relaxed with 14 k-points in the plane and 0.2 eV of Gaussian smearing, without spin.", "search": "The learned potentials PET-MAD-XS and PET-MAD proposed forms, in 1,170 relaxations and short anneals. Those varied each crystal's translation and twin, the foreign atoms' places, and the number of each lead's atoms at its face (by whole formula units), which come from or go to its bulk. 2 of 4 independent searches ended within 0.01 J/m² of PET-MAD's lowest. r²SCAN relaxed 12 forms, and the lowest that kept both leads' crystals whole is given. The faces, their orientation and the repeat were chosen, and the foreign atoms were kept at the join and from forming a gas's molecules, so their loss wasn't tried.", "resistance": "Landauer transmission at zero bias between two semi-infinite perfect crystals, from plane-wave PAW DFT in our DFT code, in r²SCAN, PBEsol, LAK (the meta-GGA of Lebeda, Aschebrock and Kümmel) and PBEsol+SOC (with spin–orbit coupling), all on one structure. The junction's potential comes from a slab of 165 atoms, with about 15 Å or more of each crystal, k-points that span 38 Å or more, a Gaussian smearing of 0.1 eV and no search for lower electronic states. Each crystal's potential comes from a bulk run of its own. The plane waves fade out smoothly around 330 eV in r²SCAN, 330 eV in PBEsol, 570 eV in LAK and 330 eV in PBEsol+SOC. The conductance per area, G, is averaged over the electrons' energies at 300 K, with the atoms at rest, and is summed over 100 inequivalent k-points in r²SCAN, on a fixed mesh of 14×14. With G₁ and G₂ the perfect crystals' ballistic conductances, the specific resistance is 1/G − (1/G₁ + 1/G₂)/2, a formula that takes the arriving electrons' directions to be randomised. 1 fΩ m² is 10⁻¹⁵ Ω m².", "adhesion": "The work of separation is the least that was found for a cut at the join, with the foreign atoms free to take any place on either face, so a fast crack may need more. The leads' atoms only relax after each such move, though that can rebuild a face. None comes from or goes to the bulk on parting, so the faces keep any vacancies of the join. The potentials relaxed 988 partings, and r²SCAN their best 6. Those came from two independent searches, whose works differed by 0.07 J/m² (1.3%). They tried other places for the foreign atoms only in cuts that ran among them or within about a plane of the nearest, though then from any depth, and only relaxed the other cuts. Each half keeps the stack's plane lattice, and was shaken and relaxed by r²SCAN, with no other search for reconstructions. The energies are single points with 30 k-points and 0.15 eV of smearing, extrapolated to none, each with a search for lower electronic states, which tries other magnetic orders in r²SCAN only. PBEsol and RPBE use r²SCAN's structures, scaled evenly to their own mean volume of the two leads."}, "checks_and_errors": {"resistance": "This method missed its lab check. On sharp joins of 27 pairs of elemental metals, the main method differed from the resistances measured in cold, mostly sputtered multilayers by a factor of 1.8 on average, with 16 too high, and several off by over threefold. A magnet counted by a quarter of the sum of its two spins' resistances. Without the 4 pairs that mix most in those samples the mean factor was 1.6. Where two pairs' measurements differ by over 75%, it ordered them rightly 83% of the time. Through a layer of h-BN it was many orders of magnitude under the one measurement, whose transferred sheet may not have been in clean contact. We found no usable measurement for a conducting liner, a residue or a compound's join. As a second code, SIESTA with TBtrans repeated 88 of our smaller junctions in PBEsol, on the same structures and by the same formula. Of those, 53 had a liner or residue, and 81 were drawn at random. It gave no result on 2 more. It hadn't finished 2 more. Our DFT code's whole resistance differed from SIESTA's by a median 1.9%, and by at most 17%.", "adhesion": "Works of adhesion missed our lab check, on 12 similar pairs, nearly all with Cu. Clean cells at 0 K differed from the measurements, most of which were made hot, by 99% of their size on average (10 too high).", "our_tests_of_these_stacks": "In 12 stacks, longer leads with refined k-points moved the resistance by under 4%, but by 9% through graphene. In eight, denser k-points moved the work by under 1%. The structure is far less sure. Nearly tied forms have differed twofold in resistance. In ten such joins a repeat of 1.6 to 2 times the area, with nearly the same amount, changed the resistance by a median 11% and by up to 33%. It changed the work by a median 11% and by up to 43%, except that the weakest join's doubled. Those changes include any misses of the searches. In 12 drawn at random, a search of twice the effort from another seed ended over 0.01 J/m² lower twice and higher twice, by up to 0.09 J/m² (about 4% of a typical work). ", "limits": "A join with foreign atoms is in the lowest form that was found with the conductors' faces free to rearrange, and not as a process would leave it. Leads of one conductor are aligned or twinned, so their clean join has no ordinary grain boundary and little or no resistance, whereas two conductors' has its own. The repeat is too small for wide islands. Semilocal functionals can make an oxide or a halide conduct too well."}, "layers_in_r²SCAN": {"lower W": {"crystal": "bcc", "surface_cells": 8, "principal_strains_in_the_plane_percent": [0.0, 0.0], "strain_along_the_normal_percent": 0.0}, "B": {"atoms": {"B": 7}, "atoms_per_nm2": 12.3, "range_of_their_heights_A": 1.76}, "upper W": {"crystal": "bcc", "surface_cells": 8, "principal_strains_in_the_plane_percent": [0.0, 0.0], "strain_along_the_normal_percent": 0.0, "least_angle_between_its_closest_rows_and_those_of_the_crystal_below_deg": 0}, "the_conductor's_atoms_at_the_join_beyond_two_perfect_faces": -2}, "resistance": {"by_method": {"r²SCAN": {"specific_resistance_fOhm_m2": 1.16, "conductance_per_fOhm_m2": 0.4157, "perfect_crystal's_ballistic_conductance_per_fOhm_m2": 0.8, "percent_of_channels_reflected": 48.1, "change_in_the_resistance_on_every_other_k_point_percent": -2.8}, "PBEsol": {"specific_resistance_fOhm_m2": 1.11, "conductance_per_fOhm_m2": 0.4482, "perfect_crystal's_ballistic_conductance_per_fOhm_m2": 0.89, "percent_of_channels_reflected": 49.7, "change_in_the_resistance_on_every_other_k_point_percent": 0.4}, "LAK": {"specific_resistance_fOhm_m2": 1.18, "conductance_per_fOhm_m2": 0.382, "perfect_crystal's_ballistic_conductance_per_fOhm_m2": 0.697, "percent_of_channels_reflected": 45.2, "change_in_the_resistance_on_every_other_k_point_percent": 3.3}, "PBEsol+SOC": {"specific_resistance_fOhm_m2": 1.35, "conductance_per_fOhm_m2": 0.372, "perfect_crystal's_ballistic_conductance_per_fOhm_m2": 0.747, "percent_of_channels_reflected": 50.2, "change_in_the_resistance_on_every_other_k_point_percent": -3.8}}, "range_across_methods_as_percent_of_their_mean": 20.1, "what_it_adds_to_a_via_of_10_by_10_nm_in_r²SCAN_ohm": 11.6}, "adhesion": {"the weakest cut": {"work_of_separation_J_m2": {"r²SCAN": 5.54, "PBEsol": 5.87, "RPBE": 4.85}, "B_atoms_on_each_half": {"lower": 3, "upper": 4}, "outer_layers_of_each_relaxed_half_ending_at_its_face": {"lower": "8 W / 7 W + 3 B", "upper": "8 W / 7 W + 2 B (over 0.8 Å) / 2 B"}, "work_functions_of_the_parted_faces_in_r²SCAN_eV": {"lower half": 4.93, "upper half": 5.05}}}, "other_low_forms": [{"r²SCAN_energy_over_the_given_form_J_m2": 0.018, "r²SCAN_specific_resistance_fOhm_m2": 0.936}, {"r²SCAN_energy_over_the_given_form_J_m2": 0.02, "r²SCAN_specific_resistance_fOhm_m2": 1.02}], "with_copper_for_comparison": {"Cu(111) | about 12 B atoms per nm² | Cu(111)": {"specific_resistance_fOhm_m2": {"r²SCAN": 0.468, "PBEsol": 0.457, "LAK": 0.488}, "work_of_separation_J_m2": {"r²SCAN": 2.4, "PBEsol": 2.64, "RPBE": 1.69}}}, "bonds_and_charges_in_r²SCAN": {"B": {"its_atoms": {"B": {"atoms": 7, "mean_bader_charge_e": -0.9}}, "their_neighbours": {"B-B": {"shortest_A": 1.68, "within_2.02_A": {"for_each_atom": 1.4, "mean_A": 1.7}}, "B-W": {"shortest_A": 2.19, "within_2.75_A": {"for_each_atom": 5.9, "mean_A": 2.29}}}, "the_leads'_atoms_within_its_range_of_heights": {"W": {"atoms": 6, "mean_bader_charge_e": 0.53}}, "the_leads'_atoms_that_it_touches_beyond_that_range": {"W": {"atoms": 15, "mean_bader_charge_e": 0.2}}}, "the leads' deeper relaxed planes": {"lower W": {"W": {"atoms": 8, "mean_bader_charge_e": 0.02}}, "upper W": {"W": {"atoms": 16, "mean_bader_charge_e": 0.01}}}, "net_bader_charge_e_per_nm2": {"B": -11.1}}, "notes": ["From the bottom up, the repeat's layers of atoms around the B are 8 W / 8 W / 3 B / 6 W + 2 B / 2 B / 8 W / 8 W, with 2.2, 1.5, 0.9, 0.8, 1.5 and 2.3 Å between their mean heights. Those foreign atoms have 5 bonds to each other. The plane there that the fewest bonds between the leads' atoms cross has 68% as many as in the lower crystal, counting a bond as fading from 2.83 to 3.16 Å.", "On parting, 5 W of the leads moved by over 1 Å (up to 3.0), and the work includes whatever that rebuilding gains."], "structure": {"about": "The relaxed slab. Its first 16 atoms and its next 16 are perfect crystal, which the lower and the upper lead continue.", "cell_A": [[7.7624, 0.0, 0.0], [2.5875, 7.3185, 0.0], [0.0, 0.0, 35.0]], "atoms_A": [["W", 5.175, 3.659, 8.741], ["W", 5.175, 6.404, 8.741], ["W", 2.587, 1.83, 8.741], ["W", 2.587, 4.574, 8.741], ["W", 0.0, 0.0, 8.741], ["W", 7.762, 2.744, 8.741], ["W", 7.762, 5.489, 8.741], ["W", 5.175, 0.915, 8.741], ["W", 6.469, 4.574, 6.5], ["W", 3.881, 0.0, 6.5], ["W", 3.881, 2.744, 6.5], ["W", 3.881, 5.489, 6.5], ["W", 1.294, 0.915, 6.5], ["W", 1.294, 3.659, 6.5], ["W", 9.056, 6.404, 6.5], ["W", 6.469, 1.83, 6.5], ["W", 6.382, 1.885, 24.653], ["W", 8.97, 6.459, 24.653], ["W", 8.97, 3.715, 24.653], ["W", 1.207, 0.97, 24.653], ["W", 3.795, 5.544, 24.653], ["W", 3.795, 2.8, 24.653], ["W", 3.795, 0.055, 24.653], ["W", 6.382, 4.629, 24.653], ["W", 7.676, 2.8, 26.894], ["W", 7.676, 0.055, 26.894], ["W", 2.501, 4.629, 26.894], ["W", 2.501, 1.885, 26.894], ["W", 5.088, 6.459, 26.894], ["W", 5.088, 3.715, 26.894], ["W", 5.088, 0.97, 26.894], ["W", 7.676, 5.544, 26.894], ["W", 1.017, 0.936, 15.607], ["W", 1.333, 3.72, 15.581], ["W", 8.933, 6.545, 15.593], ["W", 5.042, 2.034, 15.676], ["W", 6.474, 4.754, 15.578], ["W", 3.73, 5.426, 15.58], ["W", 2.59, 1.859, 13.302], ["W", 2.542, 4.618, 13.185], ["W", 2.62, 7.271, 13.151], ["W", 7.746, 2.753, 13.278], ["W", 7.767, 5.475, 13.217], ["W", 5.231, 0.895, 13.122], ["W", 5.119, 3.708, 13.258], ["W", 5.172, 6.433, 13.313], ["W", 3.879, 2.741, 11.008], ["W", 3.879, 5.484, 10.971], ["W", 1.308, 0.916, 10.998], ["W", 1.285, 3.651, 10.992], ["W", 9.054, 6.401, 10.957], ["W", 6.48, 1.846, 10.965], ["W", 6.459, 4.579, 11.004], ["W", 3.871, -0.006, 10.974], ["W", 5.101, 6.486, 17.814], ["W", 5.054, 3.755, 17.926], ["W", 5.11, 0.917, 18.068], ["W", 7.699, 5.497, 17.947], ["W", 7.628, 2.781, 17.819], ["W", 7.677, 0.035, 17.933], ["W", 2.468, 4.684, 17.976], ["W", 2.496, 1.92, 17.873], ["W", 3.787, 0.046, 20.183], ["W", 6.376, 4.632, 20.158], ["W", 6.393, 1.899, 20.185], ["W", 8.977, 6.453, 20.198], ["W", 8.958, 3.7, 20.159], ["W", 1.213, 0.97, 20.143], ["W", 3.793, 5.552, 20.177], ["W", 3.788, 2.801, 20.166], ["W", 5.086, 0.973, 22.412], ["W", 7.676, 5.542, 22.407], ["W", 7.676, 2.799, 22.403], ["W", 7.677, 0.059, 22.406], ["W", 2.501, 4.626, 22.405], ["W", 2.5, 1.884, 22.402], ["W", 5.084, 6.457, 22.406], ["W", 5.085, 3.713, 22.408], ["B", 3.395, 3.356, 16.446], ["B", 6.81, 1.204, 14.684], ["B", 5.376, 6.925, 15.568], ["B", 3.442, 3.297, 14.764], ["B", 6.854, 7.047, 16.424], ["B", 6.844, 7.043, 14.721], ["B", 7.155, 2.612, 15.569]]}, "run_times": ["r²SCAN relaxation of a bulk crystal, in our DFT code (1 atoms): 5 s on 8 vCPUs (AMD EPYC).", "r²SCAN relaxation of the bulk crystals on their common plane lattice, in our DFT code (1 atoms): 11 s on 16 vCPUs (AMD EPYC).", "search for the stack's forms with the learned potentials PET-MAD-XS and PET-MAD, 4 runs (85 to 87 atoms): 985 to 2,657 s each on 16 vCPUs (AMD EPYC).", "r²SCAN relaxation of the stack, in our DFT code, 12 runs (85 to 87 atoms): 255 to 1,078 s each on 16 vCPUs (AMD EPYC, Intel Xeon, Intel Xeon 6975P-C).", "r²SCAN single point of a strained bulk crystal, in our DFT code (1 atoms): 15 s on 16 vCPUs (AMD EPYC).", "r²SCAN single point, in our DFT code, 5 runs (42 to 85 atoms): 356 to 4,334 s each on 16 vCPUs (AMD EPYC, AMD EPYC 9R45, Intel Xeon).", "search for the weakest cut with the learned potentials PET-MAD-XS and PET-MAD, 2 runs (85 atoms): 292 to 300 s each on 16 vCPUs (AMD EPYC).", "r²SCAN relaxation of one of the parted halves, in our DFT code, 12 runs (32 to 53 atoms): 59 to 409 s each on 16 vCPUs (AMD EPYC, Intel Xeon).", "PBEsol relaxation of a bulk crystal, in our DFT code (1 atoms): 4 s on 8 vCPUs (AMD EPYC).", "PBEsol single point, in our DFT code, 3 runs (42 to 85 atoms): 204 to 677 s each on 16 vCPUs (AMD EPYC, Intel Xeon).", "RPBE relaxation of a bulk crystal, in our DFT code (1 atoms): 5 s on 8 vCPUs (AMD EPYC).", "RPBE single point, in our DFT code, 3 runs (42 to 85 atoms): 289 to 1,656 s each on 16 vCPUs (Intel Xeon).", "r²SCAN transmission in our DFT code, 3 runs (165 atoms): 68 to 87 s each on one H100.", "PBEsol transmission in our DFT code (165 atoms): 80 s on one H100.", "LAK transmission in our DFT code (165 atoms): 93 s on one H100.", "PBEsol+SOC transmission in our DFT code (165 atoms): 472 s on one H100."]}